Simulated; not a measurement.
{"formula": "CdPb2O2At2", "space_group": "C2/m", "property": "orbital make-up of the electronic states", "method": {"name": "r²SCAN+rVV10, with Löwdin's projections of the states", "program": "our DFT code", "known_error": "In our tests on 61 crystals, our DFT code and VASP agreed within 0.05 eV on a centre and 1 point on a share nine times in ten, but another choice of orbitals often changes a share by 10 to 60% of itself, and typically moves a centre by 0.1 eV, or by 0.3 for an early metal's d and 0.7 for a metal's p."}, "notes": ["Our DFT code projects the states on free atoms' orbitals, made orthogonal by Löwdin's method, and our own script averages over energy, so counts and shares are approximate.", "A shell's centre is the mean energy of the middle 80% of its filled states, over all its element's atoms, and its marks are the means around their 10% and 90% points. Its count includes its share of the bonds, so a formally empty shell has one too.", "What a shell has below the lowest energy that is counted, as in the 2s bands of N, O and F, is left out, so its count can be short.", "In our tests against measurement (in arXiv:1505.05245 and arXiv:2007.11150), r²SCAN put the d states of Zn and Cd 1.6 to 3.2 eV too high.", "Energies are from the valence-band top, and states are counted down to −12 eV, or −17 for Cd 4d and Pb 6s. A shell may have gaps between its marks, so its centre is a mean and needn't be a level. Weight in a distant band can pull a mark far out, and the centre too.", "The shares of the highest filled and the lowest empty state are means over any states that are degenerate with them. Those within 0.3 eV can differ, since a flatter band nearby can outweigh that state.", "The rest of the states lies in shells that aren't named, such as most elements' outer s, or in no orbital, as between the atoms. Most metals' empty p shells aren't projected on, so their neighbours' counts and shares take in part of that weight.", "These states are calculated without spin–orbit coupling, which would split At 6p and Pb 6p.", "The remaining notes are on the crystal's structure and ground state.", "Nearly all the compounds of At from which the hull is built are copies of like elements' compounds, so a missing competing phase is likelier than usual.", "Spin–orbit coupling, left out unless a result names it, is strong in At. In our r²SCAN tests it raised four astatides' formation energies by 0.2 eV per At atom, lowered KAtF₄'s by as much, and narrowed the astatides' gaps by up to 0.9 eV.", "The gap of an oxide of Zn, Cd, In or tetravalent Sn in r²SCAN+rVV10 is often half the real one.", "With spin–orbit coupling a gap in r²SCAN+rVV10 is usually too narrow, so it needn't be nearer the real one than the gap without."], "values": {"filled_shells": {"Cd 4d": {"electrons_per_atom": 9.9, "centre_eV": -7.86, "lower_mark_eV": -8.1, "upper_mark_eV": -7.2}, "Pb 6s": {"electrons_per_atom": 1.8, "centre_eV": -6.35, "lower_mark_eV": -8.1, "upper_mark_eV": -0.9}, "Pb 6p": {"electrons_per_atom": 1.2, "centre_eV": -2.75, "lower_mark_eV": -4.3, "upper_mark_eV": -1.0}, "O 2p": {"electrons_per_atom": 5.0, "centre_eV": -2.61, "lower_mark_eV": -5.9, "upper_mark_eV": -0.9}, "At 6p": {"electrons_per_atom": 5.4, "centre_eV": -1.69, "lower_mark_eV": -3.8, "upper_mark_eV": -0.5}}, "shares_within_0.3_eV_of_the_valence_band_top_percent": {"At 6p": 73, "O 2p": 16, "Pb 6s": 7, "Pb 6p": 2, "Cd 4d": 2, "the rest": 1}, "shares_within_0.3_eV_of_the_conduction_band_bottom_percent": {"Pb 6p": 55, "At 6p": 7, "O 2p": 6, "Pb 6s": 1, "the rest": 30}, "shares_of_the_highest_filled_state_percent": {"At 6p": 97, "Cd 4d": 1, "Pb 6p": 1}, "shares_of_the_lowest_empty_state_percent": {"Pb 6p": 80, "O 2p": 3, "At 6p": 2, "the rest": 15}}, "structure": {"cell": {"a": 12.588, "b": 4.073, "c": 8.519, "beta": 121.94}, "sites": [["Cd", "2a", 0, 0, 0], ["Pb", "4i", 0.1967, 0, 0.795], ["O", "4i", 0.1909, 0, 0.0588], ["At", "4i", 0.4285, 0, 0.6766]], "relaxed_in": "r²SCAN+rVV10", "starting_structure": "a guess, made by putting other elements into another crystal's structure, with its cell estimated from like compounds, by learned potentials and a fit to DFT's volumes"}, "ground_state": {"method": "r²SCAN+rVV10", "program": "our DFT code", "energy_above_hull_meV_per_atom": 2, "magnetic_order": "none"}, "run_times": {"this_property": ["Our DFT code, r²SCAN+rVV10 single point with density of states (7 atoms, 7×7×7 k-mesh, 15×15×15 k-mesh for the density of states): 79 s on 16 vCPUs (Intel Xeon)."]}}